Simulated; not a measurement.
{"formula": "BaAg2S2", "space_group": "I4/mmm", "property": "refractive index and optical absorption", "method": {"name": "r²SCAN by independent particles, moved to HSE06's gap, without excitons, local fields, phonons or spin–orbit coupling", "program": "dft", "known_error": "In our tests on 54 crystals with direct gaps over 1.2 eV, it missed the refractive index measured below the gap by 3% on average, while Abbe numbers were about a quarter too high, and absorption near the edge was often only half the measured."}, "notes": ["The onsets share the error of HSE06's gap. In our tests on 80 compounds of Cu or Ag, HSE06 missed the measured gap by 0.35 eV on average, and was usually too narrow.", "The remaining notes are on the crystal's structure and ground state.", "r²SCAN puts Cu's and Ag's filled d levels too high, so such a compound's gap is typically 0.6 to 1.1 eV too narrow, and can close."], "caution": "Some of these results are doubtful; see the notes after them.", "values": {"refractive_index_at_long_wavelengths": 2.6, "electronic_permittivity": 6.75, "refractive_index_at_589_nm": 2.98, "refractive_index_at_589_nm_by_polarisation": {"across c": 2.83, "along c": 3.26}, "birefringence_at_long_wavelengths": 0.201, "birefringence_at_589_nm": 0.432, "abbe_number": null, "onset_of_direct_absorption_at_1_per_μm_eV": 2.07, "onset_above_band_gap_eV": 0.15, "onset_of_direct_absorption_at_10_per_μm_eV": 2.82, "direct_absorption_at_589_nm_per_μm": 1.7, "efficiency_of_an_ideal_solar_cell_0.5_μm_thick_by_direct_absorption_percent": 19.4}, "structure": {"cell": {"a": 4.075, "c": 13.706}, "sites": [["Ag", "4d", 0, 0.5, 0.25], ["Ba", "2a", 0, 0, 0], ["S", "4e", 0, 0, 0.3774]], "relaxed_in": "r²SCAN", "starting_structure": "a calculated one from the Open Quantum Materials Database"}, "ground_state": {"method": "r²SCAN", "program": "dft", "energy_above_hull_meV_per_atom": 44, "magnetic_order": "none"}, "notes_on_the_results": {"notes": ["Every transition is moved up by 0.53 eV, which makes the least direct gap 2.02 eV, as in HSE06. The band gap in HSE06 is 1.92 eV, and without phonons nothing is absorbed between the two.", "The transition across r²SCAN's least direct gap, at Γ, is allowed: its Kane energy 2|p|²/m is 2.35 eV, as a mean over polarisations (3.5 across c and 0.00 along c). That is summed over the 2 transitions within about 0.03 eV of the lowest. Another strong transition lies only 0.06 eV higher, and isn't counted.", "The polarisations' onsets lie close together: their spread, from where one reaches 1 per μm to where all do, is 0.03 eV.", "Up to 9 eV, the mean ε₂, smoothed by 0.1 eV, has peaks of 5.6 at 3.4 eV, 5.8 at 4.8 eV and 7.9 at 7.1 eV.", "Light of 589 nm lies above the direct gap, so the index there is the real part of a complex one, which we haven't tested and which can change fast with the wavelength. The mean index rises by 0.2358 from 656 to 486 nm, for an Abbe number of 8.4, which doesn't count, since the crystal absorbs at or near those wavelengths.", "Sunlight (AM1.5G) offers 16.5 mA/cm² above the band gap of 1.92 eV, of which a film 500 nm thick on a mirror, with no reflection at its front, absorbs 13.1 by direct transitions. With only the radiative loss of a perfect absorber with that gap, a film's efficiency would be 19.4%.", "The remaining notes are on the crystal's structure and ground state.", "The crystal lies 44 meV per atom above another structure of this formula, one from our own calculations in space group R-3.", "Another structure of this formula, a measured one (COD 1509711) in space group P-3m1, lies 18 meV per atom below the crystal."]}, "run_times": {"this_property": ["HSE06 single point with band energies (5 atoms, 147 k-points, bands at 4 k-points): 15 s on 16 vCPUs (AMD EPYC).", "r²SCAN single point with independent-particle optics (5 atoms, 147 k-points, 57 bands, k·p interpolation between the k-points): 19 s on 4 vCPUs (AMD EPYC).", "r²SCAN single point with independent-particle optics (5 atoms, 147 k-points, 1 k-point for the optics, 14 empty bands): 6 s on 4 vCPUs (AMD EPYC).", "Together these used 5.7 vCPU-minutes."]}}